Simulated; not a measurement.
{"property": "core-level binding energies and their shifts (XPS)", "surface": "bare monoclinic ZrO₂(-111)", "species": "AlEt3 (triethylaluminium), adsorbed whole. Its Al is bonded to 1 O of the surface; 1 of its C is bonded to 1 Zr of the surface.", "structure_from": "r²SCAN+rVV10 in our DFT code relaxed it, after a search with a learned potential. It's the lowest structure found in which the adsorbate stays whole, and its reactions, which may lead lower, weren't searched for. In that functional it lies at -2.63 eV from the clean slab and the free adsorbate.", "series": ["Core levels after adsorption of compounds of Al on bare monoclinic ZrO₂(-111), changing the ligands", "Core levels after adsorption of AlEt3 on bare oxides, changing the oxide", "Core levels after adsorption of AlEt3 on monoclinic ZrO₂(-111), changing how the surface is ended"], "slab": "The slab was cut from the bulk crystal, with 3 trilayers, of which the lowest is held. Its back is bare and relaxed. Here its cell has 72 O, 36 Zr, Al, 6 C and 15 H in all, on 1.33 nm², which makes 0.75 of the added species per nm².", "definition": "A binding energy is the energy that takes one electron out of that atom's core shell, with the other electrons relaxed and the nuclei held, as in the main line of an X-ray photoelectron spectrum (XPS). It counts from the clean face's vacuum level, with the substrate's own lines held where they are on the clean face, as spectra are aligned in practice. A measured spectrum counts from the sample's Fermi level, and so lies several eV lower, so it's the distances between the lines here, the substrate's included, that compare with one. A shift is this line less the other, so that a positive one is a higher binding energy. Its initial-state part is the change in the depth of the shell's Kohn–Sham level without a hole, and its final-state part is the rest, which is negative where the hole is better screened. Satellites, multiplets and vibrations are left out.", "method": "Plane-wave PAW DFT in VASP 6.6.1, in r²SCAN, HSE06 and PBEsol, all on that one structure, with a cutoff of 450 eV, real-space projectors, Gaussian smearing of 0.05 eV, the Γ point, and the Coulomb kernel cut off across the vacuum. The PAW files are O, Zr_sv, Al_GW, C and H. Each energy is the difference of two self-consistent total energies, with and without the hole (ΔSCF). The hole is spherical and has no spin, and the rest of the core is frozen. The runs have no spin. The electron leaves the slab. Our own classical correction turns the thin slab, with a hole in every cell, into a thick solid with one hole. It treats the hole as a charge in a layered dielectric (after Komsa and Pasquarello, Phys. Rev. Lett. 110, 095505, 2013), whose permittivity is the slab's own answer to a field in r²SCAN. With a hole the bands' fillings are held, with few or no empty bands, so VASP's warnings of too few bands and of their order are expected. The energy is minimised until a step gains under 3 meV, or for at most 16 steps (twice, if those still gain over 30), in PBEsol from the ground state's orbitals, and then in each other functional from the last one's. That aims at the state which grows out of the ground state, though where the hole pulls an empty level down, electrons can drift into it. Charges are Bader's, from critic2, and count the hole's own. They're only a rough guide to a shift, since a hole makes its atom's basin swell, and the border between two atoms of one element moves easily. So a species' gain of Bader electrons overstates what the hole draws from the slab, most of all where its atom is bonded to the surface. A bond here is a distance within about 0.4 Å of the sum of two covalent radii.", "scale": "The calculation gives only differences, so each functional is made to match one measured line of each element, which no shift depends on: Al 2p3/2 at 72.7 eV from the Fermi level in aluminium (as given by Preobrajenski et al., 2021), with HSE06 made to match r²SCAN on AlCl3 gas instead; C 1s at 290.84 eV in CH4 gas (as given by Wang and Chong, 2025); Zr 3d5/2 at 178.8 eV from the Fermi level in zirconium (as given by the X-Ray Data Booklet), with HSE06 made to match r²SCAN on ZrCl4 gas instead; O 1s at 539.9 eV in H2O gas (as given by Ozaki et al., 2016). ", "known_errors": "Our lab check was on OH, water and small molecules on oxides, half of them on TiO₂. r²SCAN missed 14 measured shifts between two lines of one element in one sample by 0.30 eV on average, or 11% of their mean size (HSE06 by 0.31 eV and PBEsol by 0.29 eV), and by 1.1 at most, and had the right sign in 14 of the 14 of 0.2 eV or more. It missed 4 distances between lines of unlike elements by 0.34 eV on average, or 0.16% (HSE06 by 0.26 eV and PBEsol by 0.53 eV), and by 0.5 at most. That met our own marks. It had no case like this one, with such a species on this sort of substrate, so these values' errors may be larger. A transition metal's own line in a compound is less sure: r²SCAN missed 6 measured shifts of Ti, Cr, Fe and Co between gases by 0.45 eV on average, or 18% (HSE06 by 0.30 eV). The scale of Al and Zr is set in a metallic crystal, and carries over to other materials less well. On such scales r²SCAN's binding energies of gases were off from measurements by -0.1 to +0.1 eV for Sn, -1.2 to -0.3 eV for Ti, -1.1 to -0.3 eV for Cr, +0.3 to +0.4 eV for Fe and +0.2 to +0.9 eV for Co (at most 0.3%), and no other element was tested. A distance between such a line and another element's has that error too, and shifts between like compounds should be surer. On the molecules by which we chose the PAW files, r²SCAN's shifts differed on average from those of all-electron PySCF, whose whole core relaxes, by 0.15 eV for Al (6%; 6 molecules; 0.09 eV in the final-state part alone), 0.05 eV for C (1%; 10 molecules; 0.03 eV in the final-state part alone), 0.05 eV for Zr (2%; 4 molecules; 0.05 eV in the final-state part alone) and 0.03 eV for O (2%; 8 molecules; 0.05 eV in the final-state part alone). In tests on a few insulators and semiconductors, a line moved by 0.03 eV on average and 0.16 at most with the holes twice as far apart, at the same coverage (21 holes, in PBEsol); by 0.03 eV on average and 0.10 at most with a thicker slab (9 holes, in PBEsol); by 0.01 eV on average and 0.08 at most with a finer k-mesh (15 holes, in PBEsol); by 0.03 eV on average and 0.13 at most with a cutoff of 600 eV and exact projectors (9 holes, in r²SCAN). Between our thin slabs of one compound, the distance of the substrate's own lines from each other varies by up to about 0.4 eV (0.7 in SrTiO₃). No shift of a surface species from a free molecule was checked against measurements, and such a one also has the error of the face's vacuum level. The lines are for this coverage, and include the field of the species in the other cells. In three PBEsol tests outside metals, a quarter of the coverage moved a line by 0.14 to 0.37 eV, or 14 to 27% of the species' change to the vacuum level. A line also depends on its structure: bonds 0.02 Å shorter moved one molecule's Hf 4f by 0.22 eV.", "substrate": {"about": "Its own lines are of a hole on one atom near the clean slab's middle, which is only 4 Å under its outermost atoms, moved by their initial-state shifts to the mean of that element's atoms there.", "binding_energy_eV": {"Zr 3d5/2": {"r²SCAN": 186.73, "HSE06": 186.76, "PBEsol": 186.43}, "O 1s": {"r²SCAN": 535.15, "HSE06": 535.18, "PBEsol": 535.34}}, "standard_deviation_of_those_atoms'_levels_in_r²SCAN_eV": {"Zr": 0.09, "O": 0.29}, "electronic_permittivity_in_the_slab's_middle_in_r²SCAN": 4.9, "change_of_the_vacuum_level_from_the_clean_face's_in_r²SCAN_eV": 0.02}, "lines": [{"line": "Al 2p3/2", "atom": "Al1", "which_is": "Al in AlEt3, bonded to 3 C, and to O of the surface", "atoms_like_it_with_itself": 1, "bond_lengths_ang": {"C": [1.98, 2.0, 2.1], "surface O": [1.79]}, "height_over_the_clean_face's_outermost_heavy_atom_ang": 1.7, "binding_energy_eV": {"r²SCAN": 77.18, "HSE06": 77.12, "PBEsol": 77.12}, "shifts": [{"from": "free AlEt3's Al bonded to 3 C", "eV": {"r²SCAN": -1.72, "HSE06": -1.76, "PBEsol": -1.76}, "initial-state_part_in_r²SCAN_eV": -0.38, "final-state_part_in_r²SCAN_eV": -1.34}], "in_r²SCAN": {"bader_charge_without_and_with_the_hole_e": [2.33, 2.43], "species'_gain_of_bader_electrons_with_the_hole": 0.21, "correction_for_the_hole's_images_already_included_eV": 2.6}}, {"line": "C 1s", "atom": "C2", "which_is": "C in AlEt3, bonded to 2 H, C and Al, and to Zr of the surface", "atoms_like_it_with_itself": 1, "bond_lengths_ang": {"H": [1.1, 1.11], "C": [1.53], "Al": [2.1], "surface Zr": [2.68]}, "height_over_the_clean_face's_outermost_heavy_atom_ang": 1.8, "binding_energy_eV": {"r²SCAN": 288.6, "HSE06": 288.64, "PBEsol": 288.72}, "shifts": [{"from": "free AlEt3's C bonded to 2 H, C and Al", "eV": {"r²SCAN": -0.77, "HSE06": -0.75, "PBEsol": -0.76}, "initial-state_part_in_r²SCAN_eV": 0.62, "final-state_part_in_r²SCAN_eV": -1.39}], "in_r²SCAN": {"bader_charge_without_and_with_the_hole_e": [-0.68, -1.33], "species'_gain_of_bader_electrons_with_the_hole": 0.18, "correction_for_the_hole's_images_already_included_eV": 2.6}}, {"line": "C 1s", "atom": "C3", "which_is": "C in AlEt3, bonded to 2 H, C and Al", "atoms_like_it_with_itself": 1, "bond_lengths_ang": {"H": [1.1, 1.1], "C": [1.54], "Al": [1.98]}, "height_over_the_clean_face's_outermost_heavy_atom_ang": 2.9, "binding_energy_eV": {"r²SCAN": 287.99, "HSE06": 288.03, "PBEsol": 288.13}, "shifts": [{"from": "free AlEt3's C bonded to 2 H, C and Al", "eV": {"r²SCAN": -1.37, "HSE06": -1.37, "PBEsol": -1.35}, "initial-state_part_in_r²SCAN_eV": -0.43, "final-state_part_in_r²SCAN_eV": -0.94}], "in_r²SCAN": {"bader_charge_without_and_with_the_hole_e": [-0.6, -1.28], "species'_gain_of_bader_electrons_with_the_hole": 0.11, "correction_for_the_hole's_images_already_included_eV": 2.79}}, {"line": "C 1s", "atom": "C4", "which_is": "C in AlEt3, bonded to 2 H, C and Al", "atoms_like_it_with_itself": 1, "bond_lengths_ang": {"H": [1.1, 1.11], "C": [1.54], "Al": [2.0]}, "height_over_the_clean_face's_outermost_heavy_atom_ang": 2.0, "binding_energy_eV": {"r²SCAN": 288.44, "HSE06": 288.48, "PBEsol": 288.53}, "shifts": [{"from": "free AlEt3's C bonded to 2 H, C and Al", "eV": {"r²SCAN": -0.92, "HSE06": -0.91, "PBEsol": -0.95}, "initial-state_part_in_r²SCAN_eV": 0.28, "final-state_part_in_r²SCAN_eV": -1.2}], "in_r²SCAN": {"bader_charge_without_and_with_the_hole_e": [-0.55, -1.23], "species'_gain_of_bader_electrons_with_the_hole": 0.12, "correction_for_the_hole's_images_already_included_eV": 2.63}}, {"line": "C 1s", "atom": "C5", "which_is": "C in AlEt3, bonded to 3 H and C", "atoms_like_it_with_itself": 1, "bond_lengths_ang": {"H": [1.1, 1.1, 1.1], "C": [1.54]}, "height_over_the_clean_face's_outermost_heavy_atom_ang": 2.3, "binding_energy_eV": {"r²SCAN": 289.2, "HSE06": 289.22, "PBEsol": 289.21}, "shifts": [{"from": "free AlEt3's C bonded to 3 H and C", "eV": {"r²SCAN": -1.14, "HSE06": -1.13, "PBEsol": -1.16}, "initial-state_part_in_r²SCAN_eV": 0.01, "final-state_part_in_r²SCAN_eV": -1.15}], "in_r²SCAN": {"bader_charge_without_and_with_the_hole_e": [0.06, -1.07], "species'_gain_of_bader_electrons_with_the_hole": 0.09, "correction_for_the_hole's_images_already_included_eV": 2.72}}, {"line": "C 1s", "atom": "C6", "which_is": "C in AlEt3, bonded to 3 H and C", "atoms_like_it_with_itself": 2, "bond_lengths_ang": {"H": [1.09, 1.1, 1.1], "C": [1.54]}, "height_over_the_clean_face's_outermost_heavy_atom_ang": 1.9, "binding_energy_eV": {"r²SCAN": 289.61, "HSE06": 289.63, "PBEsol": 289.59}, "shifts": [{"from": "free AlEt3's C bonded to 3 H and C", "eV": {"r²SCAN": -0.74, "HSE06": -0.72, "PBEsol": -0.78}, "initial-state_part_in_r²SCAN_eV": 0.56, "final-state_part_in_r²SCAN_eV": -1.3}], "in_r²SCAN": {"bader_charge_without_and_with_the_hole_e": [-0.01, -1.09], "species'_gain_of_bader_electrons_with_the_hole": 0.1, "range_of_the_like_atoms'_initial-state_shifts_from_this_one_eV": [0.0, 0.3], "correction_for_the_hole's_images_already_included_eV": 2.63}}, {"line": "Zr 3d5/2", "atom": "Zr7", "which_is": "surface Zr bonded to 6 O, and to C of the species", "atoms_like_it_with_itself": 1, "bond_lengths_ang": {"O": [2.06, 2.12, 2.12, 2.21, 2.24, 2.27], "species C": [2.68]}, "height_over_the_clean_face's_outermost_heavy_atom_ang": -0.8, "binding_energy_eV": {"r²SCAN": 186.73, "HSE06": 186.77, "PBEsol": 186.39}, "shifts": [{"from": "the substrate's own line", "eV": {"r²SCAN": 0.0, "HSE06": 0.01, "PBEsol": -0.03}, "initial-state_part_in_r²SCAN_eV": 0.06, "final-state_part_in_r²SCAN_eV": -0.06}], "in_r²SCAN": {"bader_charge_without_and_with_the_hole_e": [2.64, 2.63], "correction_for_the_hole's_images_already_included_eV": 2.32}}, {"line": "O 1s", "atom": "O8", "which_is": "surface O bonded to 2 Zr, and to Al of the species", "atoms_like_it_with_itself": 1, "bond_lengths_ang": {"Zr": [2.04, 2.12], "species Al": [1.79]}, "height_over_the_clean_face's_outermost_heavy_atom_ang": 0.0, "binding_energy_eV": {"r²SCAN": 534.91, "HSE06": 534.87, "PBEsol": 535.06}, "shifts": [{"from": "the substrate's own line", "eV": {"r²SCAN": -0.24, "HSE06": -0.3, "PBEsol": -0.28}, "initial-state_part_in_r²SCAN_eV": -0.66, "final-state_part_in_r²SCAN_eV": 0.42}], "in_r²SCAN": {"bader_charge_without_and_with_the_hole_e": [-1.42, -0.86], "correction_for_the_hole's_images_already_included_eV": 2.38}}], "agreement_of_the_functionals": {"shifts_whose_sign_they_agree_on": 7, "shifts_whose_sign_they_disagree_on": 0, "other_shifts_within_0.1_eV_of_zero_in_one_or_more": 1, "their_mean_span": "0.04 eV, or 4% of the shifts' mean size"}, "clean_face's_top_atoms'_binding_energies_in_r²SCAN_eV": ["O bonded to 2 Zr, 0.0 Å deep: 534.21", "Zr bonded to 6 O, 1.4 Å deep: 186.75", "O bonded to 3 Zr, 0.4 Å deep: 534.88", "Zr bonded to 7 O, 1.4 Å deep: 186.50", "O bonded to 4 Zr, 2.1 Å deep: 535.05", "O bonded to 3 Zr, 0.9 Å deep: 534.73", "O bonded to 3 Zr, 2.5 Å deep: 534.99"], "structure": {"about": "In Å, with z along the outward normal. The atoms with lines are numbered, and the rest of the species and the slab's nearest atoms follow.", "cell_ang": [[11.97, 0.0, 0.0], [-4.981, 11.115, 0.0], [0.0, 0.0, 23.0]], "atoms": ["Al1 0.00 0.00 0.00", "C2 -1.70 1.22 0.10", "C3 1.35 0.85 1.18", "C4 -0.35 -1.95 0.28", "C5 1.87 2.17 0.60", "C6 0.93 -2.79 0.17", "Zr7 -1.13 1.28 -2.52", "O8 0.54 0.27 -1.68", "C -3.19 0.89 -0.04", "H -3.80 1.40 0.71", "H -3.61 1.25 -0.99", "H -3.38 -0.18 0.02", "H -1.47 1.07 1.17", "H -1.56 2.31 0.01", "H 1.58 -2.62 1.04", "H 0.75 -3.87 0.10", "H 1.54 -2.49 -0.69", "H -1.11 -2.33 -0.43", "H -0.82 -2.15 1.25", "H 2.32 2.01 -0.38", "H 1.07 2.90 0.47", "H 2.64 2.64 1.22", "H 0.95 1.02 2.19", "H 2.19 0.16 1.31", "Zr 1.61 -0.51 -3.23", "O -0.13 0.51 -4.15", "O 0.22 2.91 -2.57", "O -2.92 1.35 -3.80", "O -2.23 3.20 -2.17", "O -2.23 -0.69 -2.33", "Zr -1.68 -2.71 -2.84", "O 0.33 -2.13 -2.99", "O -5.33 1.58 -2.94", "Zr -4.16 -0.25 -3.11", "O 4.04 3.05 -2.24", "Zr 1.48 -3.94 -3.10", "Zr -4.11 3.26 -3.13", "O -0.42 -4.47 -2.57", "O 3.38 -4.35 -2.23", "O -8.54 -0.56 -2.15", "O 2.58 1.45 -3.64", "Zr 2.15 3.45 -3.10", "O -2.89 -4.27 -2.14", "O -5.20 4.05 -1.69", "O 2.72 -2.36 -3.84", "Zr -1.02 4.72 -2.85", "Zr -7.34 1.00 -2.85", "O -6.07 -0.75 -2.55"]}, "run_times": ["the ground state of a slab in VASP, in PBEsol and then r²SCAN and then HSE06, with its answer to a field (130 atoms): 3,033 s on 16 vCPUs (AMD EPYC).", "a core hole of a slab in VASP, in PBEsol and then r²SCAN and then HSE06, 8 runs (130 atoms): 1,551 to 2,876 s each on 16 vCPUs (AMD EPYC, Intel Xeon)."]}